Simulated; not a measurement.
{"formula": "AuPSe", "space_group": "Pca2_1", "property": "Mössbauer parameters", "of": {"nucleus": "197Au"}, "method": {"name": "r²SCAN+rVV10", "program": "dft", "known_error": "Those of linear gold(I) were 11 to 38% too small, and those of square-planar gold(III) up to 1.9 mm/s off, most of all where the measured one is near zero."}, "notes": ["Spin–orbit coupling is left out, which can move the gradients at and beside Au. In our tests it moved some heavy elements' by next to nothing, and Bi's in Bi₂Se₃ by over half.", "The line was fitted to shifts from −1.47 to +2.45 mm/s, so one outside that range may be further off."], "caution": "The crystal's structure or ground state is in some doubt; see the notes after the results.", "structure": {"cell": {"a": 7.961, "b": 5.852, "c": 5.685}, "sites": [["Au", "4a", 0.0022, 0.2317, 0], ["P", "4a", 0.0927, 0.1363, 0.3881], ["Se", "4a", 0.0931, 0.6418, 0.0922]], "relaxed_in": "r²SCAN+rVV10", "starting_structure": "a calculated one from the Alexandria database"}, "values": {"sites": {"Au": {"isomer_shift_mm_per_s": null, "quadrupole_splitting_mm_per_s": 2.57, "Vzz_1e21_V_per_m2": 24.1, "asymmetry": 0.18, "Vzz_axis": "at 89° to its shortest bond (to P)"}}}, "ground_state": {"method": "r²SCAN+rVV10", "program": "dft", "energy_above_hull_meV_per_atom": 61, "magnetic_order": "none"}, "notes_on_the_results": {"notes": ["The parameters are for atoms at rest. Velocities are for the γ ray of 77.3 keV. The splitting has the sign of eQVzz, for the ground level's tabulated quadrupole moment Q of +547 mb (Stone, IAEA, INDC(NDS)-0833, 2021).", "At Au the isomer shift comes out as +3.08 mm/s.", "By Löwdin's projections in the DFT code, Au's d orbitals hold 9.47 electrons, and dxy + dx²−y² − (dxz + dyz)/2 − dz² is −0.34, with z along the axis of Vzz. These counts move charge from anions to cations, so they compare only between sites with like neighbours, and to about 0.03 electron. A positive imbalance makes Vzz more positive, but uneven p orbitals, which aren't counted, often outweigh it.", "The isomer shift is against a source in Pt, from the density at the nucleus by a straight line that is fitted to the measured shifts of 12 sites. It misses those by nearly a fifth of their range, so the shift isn't given as a value.", "The remaining notes are on the crystal's structure and ground state.", "In r²SCAN+rVV10, a gap as narrow as this crystal's is often half the real one, or less."]}, "run_times": {"this_property": ["r²SCAN+rVV10 single point with electric field gradients (12 atoms, 150 k-points): 23 s on 4 vCPUs (Intel Xeon).", "r²SCAN+rVV10 single point (12 atoms, 150 k-points): 54 s on 4 vCPUs (AMD EPYC).", "Together these used 5.1 vCPU-minutes."]}}